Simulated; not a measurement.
{"formula": "La4NiIr2", "space_group": "C2/m", "property": "Mössbauer parameters", "of": {"nucleus": "193Ir"}, "method": {"name": "r²SCAN", "program": "dft", "known_error": "These runs use's own PAW data, which differ from the ground state's."}, "notes": ["Spin–orbit coupling is left out, which can move the gradients at and beside Ir. In our tests it moved some heavy elements' by next to nothing, and Bi's in Bi₂Se₃ by over half."], "structure": {"cell": {"a": 13.97, "b": 4.429, "c": 7.543, "beta": 122.38}, "sites": [["La", "4i", 0.1459, 0, 0.5007], ["La", "4i", 0.3833, 0, 0.0716], ["Ni", "2a", 0, 0, 0], ["Ir", "4i", 0.2212, 0, 0.2199]], "relaxed_in": "r²SCAN", "starting_structure": "a calculated one from the Alexandria database"}, "values": {"sites": {"Ir": {"isomer_shift_mm_per_s": 3.21, "quadrupole_splitting_mm_per_s": -4.08, "Vzz_1e21_V_per_m2": -26.4, "asymmetry": 0.12, "Vzz_axis": "towards a neighbouring Ni"}}}, "ground_state": {"method": "r²SCAN", "program": "dft", "energy_above_hull_meV_per_atom": 31, "magnetic_order": "none"}, "notes_on_the_results": {"notes": ["The parameters are for atoms at rest. Velocities are for the γ ray of 73 keV. The splitting has the sign of eQVzz, for the ground level's tabulated quadrupole moment Q of +751 mb (Stone, IAEA, INDC(NDS)-0833, 2021).", "By Löwdin's projections in the DFT code, Ir's d orbitals hold 8.10 electrons, and dxy + dx²−y² − (dxz + dyz)/2 − dz² is 0.00, with z along the axis of Vzz. These counts move charge from anions to cations, so they compare only between sites with like neighbours, and to about 0.03 electron. A positive imbalance makes Vzz more positive, but uneven p orbitals, which aren't counted, often outweigh it.", "The isomer shift is against Ir metal, from the density at the nucleus by a straight line that is fitted to the measured shifts of 7 sites. So few sites make the known error itself unsure, and five of them are complex ions, which we calculated in salts of our own choice."]}, "run_times": {"this_property": ["r²SCAN single point with electric field gradients (7 atoms, 2,100 k-points): 88 s on 16 vCPUs (Intel Xeon).", "r²SCAN single point with electric field gradients on a coarser k-mesh as a check (7 atoms, 980 k-points): 72 s on 4 vCPUs (Intel Xeon).", "r²SCAN single point (7 atoms, 525 k-points): 15 s on 16 vCPUs (AMD EPYC).", "Together these used 32 vCPU-minutes."]}}